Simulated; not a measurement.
{"formula": "BaGeTe2", "space_group": "C2/c", "property": "spin–orbit splittings at the band edges", "method": {"name": "r²SCAN with spin–orbit coupling", "program": "dft", "known_error": "In our tests on 11 semiconductors with no atom heavier than tellurium, r²SCAN's split-off energies were typically 5% under the measured ones (in Carrier and Wei, arXiv:cond-mat/0403409), while its gaps are usually too narrow, and its spin splittings have had only one test against measurement (Sakano et al., arXiv:1205.3005)."}, "notes": ["The bands, and so the gap, were made self-consistent with spin–orbit coupling, with no atom moved.", "The crystal has an inversion, which with time reversal keeps every level twofold, so no band's spins are split.", "Coordinates of k are in the reciprocal axes of the conventional cell.", "The remaining notes are on the crystal's structure and ground state.", "The gap in r²SCAN+rVV10 is typically 20 to 30% too narrow, by our tests."], "values": {"r²SCAN_gap_without_the_coupling_eV": 1.67, "r²SCAN_gap_with_the_coupling_eV": 1.61, "valence_top_at": "near k = (0.04, 0, −0.19)", "conduction_bottom_at": "near k = (0.92, 0, −0.56)", "valence_spin_splitting_meV": 0, "valence_spin_splitting_coefficient_α_eV_Å": 0, "conduction_spin_splitting_meV": 0, "conduction_spin_splitting_coefficient_α_eV_Å": 0}, "structure": {"cell": {"a": 9.055, "b": 10.294, "c": 7.645, "beta": 121.36}, "sites": [["Ba", "4e", 0, 0.1373, 0.25], ["Ge", "4e", 0, 0.5649, 0.25], ["Te", "8f", 0.223, 0.396, 0.2202]], "relaxed_in": "r²SCAN+rVV10", "starting_structure": "a calculated one from the Alexandria database"}, "ground_state": {"method": "r²SCAN+rVV10", "program": "dft", "energy_above_hull_meV_per_atom": 141, "magnetic_order": "none"}, "notes_on_the_results": {"notes": ["Without the coupling, neither edge is a threefold level that lies clear of the other bands, so no split-off energy is given."]}, "run_times": {"this_property": ["r²SCAN single point, 2 runs (8 atoms): 9 s (36 k-points) and 20 s (128 k-points) on 4 vCPUs (AMD EPYC).", "r²SCAN single point with band energies, 5 runs (8 atoms, 36 k-points): from 12 s (bands at 11 k-points) to 21 s (bands at 49 k-points) on 4 vCPUs (AMD EPYC), summing to 89 s.", "r²SCAN+SOC single point with band energies (8 atoms, 36 k-points, with a search for the band edges over many further k-points): 19 s on 16 vCPUs (AMD EPYC).", "Together these used 13 vCPU-minutes."]}}